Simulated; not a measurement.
{"formula": "BiFeO4", "space_group": "I4_1/a", "property": "phonon spectrum", "method": {"name": "harmonic phonons by finite displacements in r²SCAN+U", "program": "Our DFT code for the forces and phonopy 4.13 for the interpolation, with our own scripts for the force constants and sums", "known_error": "In our tests of r²SCAN, 11 of 136 crystals with a measured structure had an imaginary mode, and in 7 crystals whose lowest mode was at 20i to 73i cm⁻¹, VASP's lay within 9 cm⁻¹ of it."}, "notes": ["The force constants are from frozen waves at 4 distinct wavevectors, on a superlattice that is at least 10 Å across. The softest waves were calculated again with more k-points.", "The zone's boundary is listed only where a wave doubles the cell.", "A negative frequency is an imaginary one.", "Wavevectors q are in the reciprocal axes of the conventional cell.", "The vibrations are calculated without spin–orbit coupling, which can shift them with such heavy atoms.", "The remaining notes are on the crystal's structure and ground state.", "In our tests on oxides, the gap in r²SCAN with a U missed measured ones by 0.5 eV on average, and was about as often too wide as too narrow.", "r²SCAN+U can choose the wrong magnetic order, or give one to a crystal that really has none."], "caution": "Some of these results are doubtful; see the notes after them.", "values": {"has_imaginary_modes": true, "most_imaginary_frequency_cm-1": -52, "most_imaginary_at": "q = (1/2, 0, 1/2)", "highest_frequency_cm-1": 674, "optical_frequencies_at_gamma_cm-1": [39, 57, 93, 93, 121, 121, 162, 188, 203, 214, 214, 221, 231, 231, 287, 314, 314, 342, 359, 430, 430, 446, 446, 502, 510, 520, 520, 574, 611, 622, 636, 664, 664], "frequencies_at_zone_boundary_cm-1": {"q = (1/2, 0, 1/2)": [-52, 55, 64, 98, 131, 138, 144, 157, 170, 175, 177, 196, 205, 206, 228, 236, 240, 293, 293, 323, 374, 379, 381, 415, 463, 465, 472, 486, 536, 577, 584, 605, 632, 644, 654, 674], "q = (0, 0, 1)": [-51, -51, 23, 23, 75, 75, 119, 119, 136, 136, 169, 169, 226, 226, 226, 226, 266, 266, 318, 318, 390, 390, 432, 432, 480, 480, 507, 507, 520, 520, 582, 582, 637, 637, 666, 666], "q = (1/2, 1/2, 0)": [72, 72, 94, 94, 106, 106, 150, 150, 183, 183, 209, 209, 224, 224, 236, 236, 285, 285, 290, 290, 364, 364, 419, 419, 461, 461, 491, 491, 560, 560, 577, 577, 636, 636, 663, 663]}, "dispersion_cm-1": {"(ζ, 0, 0)": {"ζ = 0": [0, 0, 0, 39, 57, 93, 93, 121, 121, 162, 188, 203, 214, 214, 221, 231, 231, 287, 314, 314, 342, 359, 430, 430, 446, 446, 502, 510, 521, 521, 574, 611, 622, 636, 664, 664], "ζ = 1/2*": [-49, 53, 70, 86, 127, 139, 147, 151, 168, 173, 189, 196, 206, 209, 223, 227, 245, 292, 292, 322, 353, 372, 426, 427, 443, 454, 477, 487, 537, 576, 589, 599, 638, 639, 654, 674], "ζ = 3/4*": [-57, 43, 57, 71, 108, 115, 133, 133, 150, 151, 167, 194, 202, 217, 226, 238, 254, 282, 306, 317, 378, 383, 431, 431, 474, 476, 478, 483, 537, 547, 585, 588, 632, 645, 666, 671], "ζ = 1": [-51, -51, 23, 23, 75, 75, 119, 119, 136, 136, 169, 169, 226, 226, 226, 226, 266, 266, 318, 318, 390, 390, 432, 432, 480, 480, 507, 507, 520, 520, 582, 582, 637, 637, 666, 666]}, "(ζ, ζ, 0)": {"ζ = 0": [0, 0, 0, 39, 57, 93, 93, 121, 121, 162, 188, 203, 214, 214, 221, 231, 231, 287, 314, 314, 342, 359, 430, 430, 446, 446, 502, 510, 521, 521, 574, 611, 622, 636, 664, 664], "ζ = 1/8*": [-38, 20, 53, 64, 69, 115, 119, 127, 132, 164, 186, 191, 206, 219, 228, 232, 236, 292, 310, 314, 339, 363, 428, 431, 440, 447, 499, 504, 525, 534, 574, 616, 616, 639, 660, 667], "ζ = 1/4*": [39, 39, 78, 88, 107, 114, 144, 145, 154, 177, 183, 193, 200, 224, 232, 235, 247, 295, 300, 315, 340, 369, 423, 428, 438, 452, 493, 496, 534, 560, 575, 602, 630, 644, 650, 671], "ζ = 1/2": [72, 72, 94, 94, 106, 106, 150, 150, 183, 183, 209, 209, 224, 224, 236, 236, 285, 285, 290, 290, 364, 364, 419, 419, 461, 461, 491, 491, 560, 560, 577, 577, 636, 636, 663, 663]}, "(0, 0, ζ)": {"ζ = 0": [0, 0, 0, 39, 57, 93, 93, 121, 121, 162, 188, 203, 214, 214, 221, 231, 231, 287, 314, 314, 342, 359, 430, 430, 446, 446, 502, 510, 521, 521, 574, 611, 622, 636, 664, 664], "ζ = 1/2*": [-25, -24, 15, 15, 83, 85, 85, 121, 121, 172, 192, 193, 193, 219, 228, 228, 258, 278, 317, 317, 369, 403, 403, 415, 470, 470, 477, 520, 520, 527, 574, 601, 630, 637, 665, 665], "ζ = 1": [-51, -51, 23, 23, 75, 75, 119, 119, 136, 136, 169, 169, 226, 226, 226, 226, 266, 266, 318, 318, 390, 390, 432, 432, 480, 480, 507, 507, 520, 520, 582, 582, 637, 637, 666, 666]}}, "density_of_states": {"bin_width_cm-1": 40, "percent_of_modes": [1, 6, 7, 9, 9, 11, 3, 8, 2, 5, 5, 7, 4, 4, 6, 5, 8], "percent_imaginary": 1.5}, "mean_frequency_cm-1": null, "zero_point_energy_meV_per_atom": null, "vibrational_entropy_J_per_K_mol_atoms": null, "isochoric_heat_capacity_J_per_K_mol_atoms": null}, "structure": {"origin_choice": 2, "cell": {"a": 5.026, "c": 10.91}, "sites": [["Bi", "4a", 0, 0.25, 0.125], ["Fe", "4b", 0, 0.25, 0.625], ["O", "16f", 0.2024, 0.014, 0.2911]], "relaxed_in": "r²SCAN+U (U = 2.5 eV on Fe)", "starting_structure": "a calculated one from the Alexandria database"}, "ground_state": {"method": "r²SCAN+U", "program": "our DFT code", "energy_above_hull_meV_per_atom": 126, "magnetic_order": "antiferromagnetic"}, "notes_on_the_results": {"notes": ["With so small a gap the electrons are smeared by 0.15 eV, as a metal's are, which can put some of them across it.", "The band gap in r²SCAN+U is too small for Born charges, so the LO–TO splitting is left out near Γ, and the top of each band of modes may be too low. So may the highest frequency, and any gap between the bands may be too wide or not be real.", "There are imaginary modes at 2 of the 4 wavevectors that were calculated. The lowest calculated mode is 52i cm⁻¹ at q = (1/2, 0, 1/2). It has 40% of its kinetic energy on O, 37% on Bi and 23% on Fe. O moves furthest. So the crystal would distort at 0 K, unless zero-point motion prevents it. Heat can make such a structure stable, which harmonic phonons can't show.", "The sums over the modes don't count as values, since they need every mode to be real. With every imaginary mode, which is 1.5% of all, taken as a real one of the same size, the sums over the zone give a mean frequency of 329 cm⁻¹, a zero-point energy of 61.3 meV per atom, and at 298 K an entropy of 22.2 and a heat capacity of 19.6 J/(K·mol of atoms). The lowest gap in the spectrum runs from 324 to 338 cm⁻¹.", "The forces are those of its calculated antiferromagnetic order at 0 K.", "The dispersion's lines are in the reciprocal axes of the conventional cell, and run from Γ up to the wave that doubles the primitive cell. A point with * is interpolated, which is least sure for the lowest branches, and can make a real mode imaginary. A mode with * that lies below the lowest calculated one may be the interpolation's own error. Without the LO–TO splitting, its longitudinal modes may be too low at ζ = 0, and any interpolated point is less sure.", "The remaining notes are on the crystal's structure and ground state.", "Another structure of this formula, one built by analogy with a form of FeSbO₄, in space group Cmmm, lies 85 meV per atom below the crystal."]}, "run_times": {"this_property": ["Our DFT code, r²SCAN+U single point, 67 runs (spin-polarised): from 23 s (12 atoms, 512 k-points) to 3.6 min (24 atoms, 576 k-points) on 16 vCPUs, summing to 1.9 h.", "phonopy, phonon spectrum and thermal properties from given force constants (12 atoms): 2 s on 4 vCPUs (AMD EPYC).", "phonopy, phonon density of states from given force constants (12 atoms): 2 s on 4 vCPUs (AMD EPYC).", "phonopy, phonon dispersion from given force constants (12 atoms): 2 s on 4 vCPUs (AMD EPYC).", "Together these used 31 vCPU-hours."]}}